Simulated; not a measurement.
{"formula": "YGe2NbO8", "space_group": "I-4m2", "property": "band gap", "method": {"name": "HSE06, without phonons or spin–orbit coupling, but for the values that name the coupling", "program": "dft"}, "notes": ["HSE06's band edges were sought on its k-mesh, at points where the ground state's bands lie at or near their edges, and where its own levels pointed to a narrower gap. So a place that symmetry doesn't fix is usually taken from those bands, and is only rough.", "Coordinates of k are in the reciprocal axes of the conventional cell."], "structure": {"cell": {"a": 6.78, "c": 6.218}, "sites": [["Y", "2a", 0, 0, 0], ["Ge", "2b", 0, 0, 0.5], ["Ge", "2c", 0, 0.5, 0.25], ["Nb", "2d", 0, 0.5, 0.75], ["O", "8i", 0.1988, 0, 0.3193], ["O", "8i", 0.3242, 0, 0.9543]], "relaxed_in": "r²SCAN", "starting_structure": "a calculated one from the Alexandria database"}, "values": {"band_gap_eV": 4.54, "gap_type": "indirect", "valence_top_at": "near k = (0, 0, 0.21)", "conduction_bottom_at": "zone-boundary point k = (0.5, 0.5, 0)", "least_direct_gap_eV": 4.76, "least_direct_gap_at": "Γ", "band_gap_with_spin_orbit_eV": 4.54}, "ground_state": {"method": "r²SCAN", "program": "dft", "energy_above_hull_meV_per_atom": 117, "band_gap_eV": 3.37, "magnetic_order": "none"}, "notes_on_the_results": {"notes": ["Spin–orbit coupling doesn't change the gap in r²SCAN on this structure, and so is taken not to change HSE06's."], "on_the_method": {"known_error": "In our tests on 35 oxides of early transition metals to which it gave over 4 eV, HSE06's gap was always wider than the measured one, mostly an edge of absorption, by 1.0 eV on average."}}, "run_times": {"this_property": ["HSE06 single point with band energies (12 atoms, 32 k-points, bands at 2 k-points): 14 s on 16 vCPUs (AMD EPYC).", "r²SCAN+SOC single point with band energies (12 atoms, 4×4×4 k-mesh, with a search for the band edges over many further k-points): 16 s on 16 vCPUs (AMD EPYC).", "Together these used 8.0 vCPU-minutes.", "Of these, the runs added for a study of the band edges with spin–orbit coupling (methods run: r²SCAN+SOC) used 4.3 vCPU-minutes.", "A calculation may also rest on runs that weren't added for it."]}}